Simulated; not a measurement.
{"formula": "RbKPb2As2", "space_group": "P3m1", "property": "refractive index and optical absorption", "method": {"name": "r²SCAN with spin–orbit coupling, by independent particles, with the shift that would give HSE06's gap without the coupling, and without excitons, local fields or phonons", "program": "dft", "known_error": "In our tests it missed 15 measured gaps of compounds of Tl, Pb or Bi by 0.4 eV on average, mostly too low, and eight refractive indices were 4% too high."}, "notes": ["Each transition is smeared by 0.1 eV, which limits how well an onset is placed.", "The remaining notes are on the crystal's structure and ground state.", "The ground state's two gaps alone don't show whether spin–orbit coupling has inverted the bands.", "Without spin–orbit coupling, the gap in r²SCAN+rVV10 of a compound of Pb, Bi or Po can be far wider than the real one, as it is in PbTe and Bi₂Te₃.", "With spin–orbit coupling a gap in r²SCAN+rVV10 is usually too narrow, unless the bands are inverted, so it needn't be nearer the real one than the gap without."], "caution": "Some of these results are doubtful; see the notes after them.", "structure": {"cell": {"a": 4.286, "c": 12.649}, "sites": [["Rb", "1a", 0, 0, 0], ["K", "1b", "1/3", "2/3", 0.5006], ["Pb", "1c", "2/3", "1/3", 0.2283], ["Pb", "1c", "2/3", "1/3", 0.7143], ["As", "1a", 0, 0, 0.3354], ["As", "1b", "1/3", "2/3", 0.8209]], "relaxed_in": "r²SCAN+rVV10", "starting_structure": "a calculated one from the Open Quantum Materials Database"}, "values": {"refractive_index_at_long_wavelengths": 3.4, "electronic_permittivity": 11.5, "refractive_index_at_589_nm": 3.58, "refractive_index_at_589_nm_by_polarisation": {"across c": 3.9, "along c": 2.82}, "birefringence_at_long_wavelengths": 0.631, "birefringence_at_589_nm": 1.084, "abbe_number": null, "onset_of_direct_absorption_at_1_per_μm_eV": 0.51, "onset_above_band_gap_eV": 0.07, "onset_of_direct_absorption_at_10_per_μm_eV": 1.53, "direct_absorption_at_589_nm_per_μm": 25, "efficiency_of_an_ideal_solar_cell_0.5_μm_thick_by_direct_absorption_percent": 11.1}, "ground_state": {"method": "r²SCAN+rVV10", "program": "dft", "energy_above_hull_meV_per_atom": 0, "magnetic_order": "none"}, "notes_on_the_results": {"notes": ["Every transition is moved up by 0.09 eV, which without the coupling would make the least direct gap 0.85 eV, as in HSE06. The coupling narrows r²SCAN's least direct gap by 0.34 eV, to 0.42 eV, which the shift makes 0.51 eV. It narrows r²SCAN's band gap by 0.21 eV, and the same change turns the 0.65 eV in HSE06 into 0.44 eV.", "Up to 8 eV, the mean ε₂, smoothed by 0.1 eV, has a peak of 13 at 3.4 eV.", "Light of 589 nm lies above the direct gap, so the index there is the real part of a complex one, which we haven't tested and which can change fast with the wavelength. The mean index doesn't rise from 656 nm to 486, where it is 3.74 and 3.57, so it has no Abbe number.", "Sunlight (AM1.5G) offers 66.8 mA/cm² above the band gap of 0.44 eV, of which a film 500 nm thick on a mirror, with no reflection at its front, absorbs 63.4 by direct transitions. With only the radiative loss of a perfect absorber with that gap, a film's efficiency would be 11.1%.", "Without the coupling, by the same functional and shift, absorption would reach 1 per μm at 0.85 eV, which is 0.20 eV above its band gap of 0.65 eV; at 589 nm the absorption would be 22 per μm and the index 3.87; a film's efficiency would be 17.8%.", "The coupling could be strong enough here to have inverted the bands, which this crystal's symmetry wouldn't show. If it has, this isn't an ordinary insulator's spectrum."]}, "run_times": {"this_property": ["r²SCAN single point, 2 runs (6 atoms): 7 s (225 k-points) and 10 s (54 k-points) on 4 vCPUs.", "r²SCAN single point with band energies, 4 runs (6 atoms, 144 k-points): from 8 s (bands at 20 k-points) to 35 s (bands at 123 k-points) on 4 vCPUs, summing to 61 s.", "HSE06 single point with band energies (6 atoms, 144 k-points, bands at 4 k-points): 23 s on 16 vCPUs (AMD EPYC).", "r²SCAN+SOC single point with band energies (6 atoms, 144 k-points, with a search for the band edges over many further k-points): 11 s on 16 vCPUs (Intel Xeon).", "r²SCAN+SOC ground state and band symmetries (6 atoms, 72 k-points): 11 s on 16 vCPUs (AMD EPYC).", "r²SCAN+SOC single point with independent-particle optics (6 atoms, 400 k-points, 10,800-point k-mesh for the optics, 148 bands): 4.8 min on 16 vCPUs (AMD EPYC).", "r²SCAN single point with independent-particle optics (6 atoms, 400 k-points, 10,800-point k-mesh for the optics, 74 bands): 53 s on 16 vCPUs (AMD EPYC).", "r²SCAN single point with independent-particle optics (6 atoms, 192 k-points, 74 bands, k·p interpolation between the k-points): 31 s on 4 vCPUs (Intel Xeon).", "Together these used 1.8 vCPU-hours."]}}